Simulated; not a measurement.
{"material": "amorphous Hf₀.₉Sc₀.₁O₁.₉₅ on 4H-SiC", "family": "amorphous insulators on GaN and silicon carbide", "design": {"channel": "4H-SiC", "host": "Hf", "guest": "Sc", "share": 0.1, "nitrogen": 0}, "what": "one periodic stack of amorphous Hf₀.₉Sc₀.₁O₁.₉₅ and 4H-SiC(0001), with two interfaces", "formula": "Hf32Sc4C120H24O82Si120", "method": "Quenched from the melt with the learned potential PET-MAD, and partly relaxed in r²SCAN with the channel's inner planes held. The barriers use this stack's line-up, HSE06 edges for the channel, and dielectric-dependent PBE0 edges for the vibrating glass. The channel is two mirrored halves, whose backs are capped with hydrogen and face each other across a gap.", "check_against_measurements": {"summary": "Barriers for holes were compared with 18 photoemission values from three groups, mostly of simple oxides on GaN. A change of insulator within one group's values was 0.63 eV off, against 1.03 eV for predicting no change, but among the metal oxides alone it was hardly better than predicting no change. Barriers for electrons failed the same check (1.6 eV off, no better than no change), and oxynitrides, the interface's own dipole and the other properties are unchecked.", "properties": {"barrier for holes": {"bar": "missed, with an error in a change of 0.63 eV, where 0.5 was allowed and predicting no change gives 1.03", "least_change_taken_as_resolved": "0.65 eV"}}, "failed": {"barrier for electrons": "an error in a change of 1.63 eV, against a bar of 0.50 and 1.60 for predicting no change"}}, "known_limit": "Against 12 measured cases on GaN and SiC, ten of this method's conduction edges were within about 0.8 eV, as often high as low. MgO's was about 3 eV too low, and that of an oxide of Al and Ti 1.5 eV too high. So a change in the barrier for electrons between insulators was no better than predicting none.", "caveats": ["By our own rule, a cell is partly crystallised if its cations' strongest Bragg peak is over half a perfect crystal's. Glassy ones have 0.15 to 0.4 of it, and some lie between.", "The hybrid's gaps of these glasses can miss those of real films by about 2 eV either way. Silica's is 9.9 eV against a measured 8.9 (Afanas'ev and Stesmans, 2000), and MgO's barriers on GaN are 2.3 eV for holes and 0.1 for electrons, against a measured 1.2 and 2.8 (Supardan and colleagues, 2019)."], "against_photoemission": "This very pair wasn't compared. In the check's HfO₂ on 4H-SiC, the insulator's conduction edge over the channel's valence edge is 0.23 eV above one group's measured value, and the barrier for holes is 0.57 eV above one group's measured value. This design may miss by another amount.", "quench_ps": 13.8, "partly_crystallised": false, "strongest_bragg_peak_of_the_cations": 0.23, "barriers_ev": {"electrons": 1.118, "holes": 1.804}, "r2scan_gap_at_one_k_point_ev": 2.665, "largest_force_left_ev_angstrom": 0.078, "structure_from_learned_potential": {"lattice_angstrom": [[9.228, 5.328, 0.0], [-9.228, 5.328, 0.0], [0.0, 0.0, 45.708]], "sites_fractional": [["Si", 0.0024, 0.5001, 0.5986], ["Si", 0.1682, 0.8352, 0.5987], ["Si", 0.0015, 0.0039, 0.6008], ["Si", 0.1689, 0.3343, 0.5996], ["Si", 0.3319, 0.6656, 0.6], ["Si", 0.3325, 0.1677, 0.6002], ["Si", 0.4981, 0.5012, 0.6003], ["Si", 0.6726, 0.8369, 0.6008], ["Si", 0.5029, 0.0032, 0.5988], ["Si", 0.6646, 0.3427, 0.6039], ["Si", 0.8374, 0.674, 0.5997], ["Si", 0.8357, 0.1719, 0.5993], ["C", 0.1677, 0.6682, 0.5853], ["C", 0.3352, 0.0017, 0.5861], ["C", 0.1667, 0.1678, 0.5859], ["C", 0.3332, 0.5017, 0.5859], ["C", 0.5022, 0.8337, 0.5869], ["C", 0.4995, 0.3351, 0.5867], ["C", 0.668, 0.6689, 0.5868], ["C", 0.8352, 0.0032, 0.586], ["C", 0.6677, 0.1742, 0.5872], ["C", 0.8343, 0.5033, 0.5875], ["C", 0.0028, 0.8383, 0.5858], ["C", 0.0028, 0.3349, 0.5855], ["Si", 0.1669, 0.6668, 0.5442], ["Si", 0.3337, 0.0005, 0.5445], ["Si", 0.1665, 0.1668, 0.5447], ["Si", 0.3332, 0.5001, 0.5446], ["Si", 0.5006, 0.8331, 0.5449], ["Si", 0.5002, 0.3334, 0.5451], ["Si", 0.6668, 0.6672, 0.5449], ["Si", 0.8337, 0.0004, 0.5447], ["Si", 0.6666, 0.1689, 0.5452], ["Si", 0.8327, 0.5001, 0.5452], ["Si", 0.0004, 0.8343, 0.5445], ["Si", 0.0006, 0.3333, 0.5443], ["C", 0.1667, 0.5, 0.5308], ["C", 0.3333, 0.8333, 0.5308], ["C", 0.1667, 1.0, 0.5308], ["C", 0.3333, 0.3333, 0.5308], ["C", 0.5, 0.6667, 0.5308], ["C", 0.5, 0.1667, 0.5308], ["C", 0.6667, 0.5, 0.5308], ["C", 0.8333, 0.8333, 0.5308], ["C", 0.6667, 1.0, 0.5308], ["C", 0.8333, 0.3333, 0.5308], ["C", 0.0, 0.6667, 0.5308], ["C", 0.0, 0.1667, 0.5308], ["Si", 0.1667, 0.5, 0.4894], ["Si", 0.3333, 0.8333, 0.4894], ["Si", 0.1667, 1.0, 0.4894], ["Si", 0.3333, 0.3333, 0.4894], ["Si", 0.5, 0.6667, 0.4894], ["Si", 0.5, 0.1667, 0.4894], ["Si", 0.6667, 0.5, 0.4894], ["Si", 0.8333, 0.8333, 0.4894], ["Si", 0.6667, 1.0, 0.4894], ["Si", 0.8333, 0.3333, 0.4894], ["Si", 0.0, 0.6667, 0.4894], ["Si", 0.0, 0.1667, 0.4894], ["C", 0.1667, 0.6667, 0.4756], ["C", 0.3333, 0.0, 0.4756], ["C", 0.1667, 0.1667, 0.4756], ["C", 0.3333, 0.5, 0.4756], ["C", 0.5, 0.8333, 0.4756], ["C", 0.5, 0.3333, 0.4756], ["C", 0.6667, 0.6667, 0.4756], ["C", 0.8333, 0.0, 0.4756], ["C", 0.6667, 0.1667, 0.4756], ["C", 0.8333, 0.5, 0.4756], ["C", 0.0, 0.8333, 0.4756], ["C", 0.0, 0.3333, 0.4756], ["Si", 0.1667, 0.6667, 0.4343], ["Si", 0.3333, 0.0, 0.4343], ["Si", 0.1667, 0.1667, 0.4343], ["Si", 0.3333, 0.5, 0.4343], ["Si", 0.5, 0.8333, 0.4343], ["Si", 0.5, 0.3333, 0.4343], ["Si", 0.6667, 0.6667, 0.4343], ["Si", 0.8333, 0.0, 0.4343], ["Si", 0.6667, 0.1667, 0.4343], ["Si", 0.8333, 0.5, 0.4343], ["Si", 0.0, 0.8333, 0.4343], ["Si", 0.0, 0.3333, 0.4343], ["C", 1.0, 0.5, 0.4206], ["C", 0.1667, 0.8333, 0.4206], ["C", 0.0, 0.0, 0.4206], ["C", 0.1667, 0.3333, 0.4206], ["C", 0.3333, 0.6667, 0.4206], ["C", 0.3333, 0.1667, 0.4206], ["C", 0.5, 0.5, 0.4206], ["C", 0.6667, 0.8333, 0.4206], ["C", 0.5, 1.0, 0.4206], ["C", 0.6667, 0.3333, 0.4206], ["C", 0.8333, 0.6667, 0.4206], ["C", 0.8333, 0.1667, 0.4206], ["Si", 1.0, 0.5, 0.3792], ["Si", 0.1667, 0.8333, 0.3792], ["Si", 0.0, 0.0, 0.3792], ["Si", 0.1667, 0.3333, 0.3792], ["Si", 0.3333, 0.6667, 0.3792], ["Si", 0.3333, 0.1667, 0.3792], ["Si", 0.5, 0.5, 0.3792], ["Si", 0.6667, 0.8333, 0.3792], ["Si", 0.5, 1.0, 0.3792], ["Si", 0.6667, 0.3333, 0.3792], ["Si", 0.8333, 0.6667, 0.3792], ["Si", 0.8333, 0.1667, 0.3792], ["C", 0.1667, 0.6667, 0.3654], ["C", 0.3333, 0.0, 0.3654], ["C", 0.1667, 0.1667, 0.3654], ["C", 0.3333, 0.5, 0.3654], ["C", 0.5, 0.8333, 0.3654], ["C", 0.5, 0.3333, 0.3654], ["C", 0.6667, 0.6667, 0.3654], ["C", 0.8333, 0.0, 0.3654], ["C", 0.6667, 0.1667, 0.3654], ["C", 0.8333, 0.5, 0.3654], ["C", 0.0, 0.8333, 0.3654], ["C", 0.0, 0.3333, 0.3654], ["H", 0.1667, 0.6667, 0.342], ["H", 0.3333, 0.0, 0.342], ["H", 0.1667, 0.1667, 0.342], ["H", 0.3333, 0.5, 0.342], ["H", 0.5, 0.8333, 0.342], ["H", 0.5, 0.3333, 0.342], ["H", 0.6667, 0.6667, 0.342], ["H", 0.8333, 0.0, 0.342], ["H", 0.6667, 0.1667, 0.342], ["H", 0.8333, 0.5, 0.342], ["H", 0.0, 0.8333, 0.342], ["H", 0.0, 0.3333, 0.342], ["Si", 0.9992, 0.5001, 0.0002], ["Si", 0.1662, 0.8351, 0.0003], ["Si", 0.0003, 0.001, 0.0007], ["Si", 0.1648, 0.3349, 0.0005], ["Si", 0.3343, 0.6694, 0.9997], ["Si", 0.3333, 0.1685, 0.0008], ["Si", 0.4989, 0.5021, 0.9989], ["Si", 0.6655, 0.8342, 0.9998], ["Si", 0.4995, 0.0011, 0.0002], ["Si", 0.6654, 0.3359, 0.9999], ["Si", 0.8339, 0.6678, 0.999], ["Si", 0.8326, 0.1705, 0.0012], ["C", 0.1673, 0.6678, 0.0131], ["C", 0.3332, 0.0011, 0.0139], ["C", 0.1657, 0.1678, 0.0138], ["C", 0.3339, 0.5024, 0.0134], ["C", 0.5004, 0.8344, 0.0137], ["C", 0.5001, 0.3371, 0.0137], ["C", 0.6666, 0.6677, 0.0126], ["C", 0.832, 0.0006, 0.0136], ["C", 0.6648, 0.1691, 0.0137], ["C", 0.8328, 0.5019, 0.0135], ["C", 0.9985, 0.8333, 0.0138], ["C", 0.9995, 0.335, 0.0145], ["Si", 0.1669, 0.6668, 0.0548], ["Si", 0.3333, 0.0002, 0.0551], ["Si", 0.1663, 0.1668, 0.0551], ["Si", 0.3337, 0.5006, 0.0549], ["Si", 0.5, 0.8333, 0.0551], ["Si", 0.5002, 0.3344, 0.055], ["Si", 0.6666, 0.6666, 0.0546], ["Si", 0.8329, 0.9998, 0.0551], ["Si", 0.6661, 0.1672, 0.0551], ["Si", 0.8332, 0.5005, 0.0549], ["Si", 0.9994, 0.833, 0.0551], ["Si", 0.9999, 0.3337, 0.0554], ["C", 0.1667, 0.5, 0.0687], ["C", 0.3333, 0.8333, 0.0687], ["C", 0.1667, 1.0, 0.0687], ["C", 0.3333, 0.3333, 0.0687], ["C", 0.5, 0.6667, 0.0687], ["C", 0.5, 0.1667, 0.0687], ["C", 0.6667, 0.5, 0.0687], ["C", 0.8333, 0.8333, 0.0687], ["C", 0.6667, 1.0, 0.0687], ["C", 0.8333, 0.3333, 0.0687], ["C", 0.0, 0.6667, 0.0687], ["C", 0.0, 0.1667, 0.0687], ["Si", 0.1667, 0.5, 0.1102], ["Si", 0.3333, 0.8333, 0.1102], ["Si", 0.1667, 1.0, 0.1102], ["Si", 0.3333, 0.3333, 0.1102], ["Si", 0.5, 0.6667, 0.1102], ["Si", 0.5, 0.1667, 0.1102], ["Si", 0.6667, 0.5, 0.1102], ["Si", 0.8333, 0.8333, 0.1102], ["Si", 0.6667, 1.0, 0.1102], ["Si", 0.8333, 0.3333, 0.1102], ["Si", 0.0, 0.6667, 0.1102], ["Si", 0.0, 0.1667, 0.1102], ["C", 0.1667, 0.6667, 0.124], ["C", 0.3333, 0.0, 0.124], ["C", 0.1667, 0.1667, 0.124], ["C", 0.3333, 0.5, 0.124], ["C", 0.5, 0.8333, 0.124], ["C", 0.5, 0.3333, 0.124], ["C", 0.6667, 0.6667, 0.124], ["C", 0.8333, 0.0, 0.124], ["C", 0.6667, 0.1667, 0.124], ["C", 0.8333, 0.5, 0.124], ["C", 0.0, 0.8333, 0.124], ["C", 0.0, 0.3333, 0.124], ["Si", 0.1667, 0.6667, 0.1653], ["Si", 0.3333, 0.0, 0.1653], ["Si", 0.1667, 0.1667, 0.1653], ["Si", 0.3333, 0.5, 0.1653], ["Si", 0.5, 0.8333, 0.1653], ["Si", 0.5, 0.3333, 0.1653], ["Si", 0.6667, 0.6667, 0.1653], ["Si", 0.8333, 0.0, 0.1653], ["Si", 0.6667, 0.1667, 0.1653], ["Si", 0.8333, 0.5, 0.1653], ["Si", 0.0, 0.8333, 0.1653], ["Si", 0.0, 0.3333, 0.1653], ["C", 1.0, 0.5, 0.1789], ["C", 0.1667, 0.8333, 0.1789], ["C", 0.0, 0.0, 0.1789], ["C", 0.1667, 0.3333, 0.1789], ["C", 0.3333, 0.6667, 0.1789], ["C", 0.3333, 0.1667, 0.1789], ["C", 0.5, 0.5, 0.1789], ["C", 0.6667, 0.8333, 0.1789], ["C", 0.5, 1.0, 0.1789], ["C", 0.6667, 0.3333, 0.1789], ["C", 0.8333, 0.6667, 0.1789], ["C", 0.8333, 0.1667, 0.1789], ["Si", 1.0, 0.5, 0.2203], ["Si", 0.1667, 0.8333, 0.2203], ["Si", 0.0, 0.0, 0.2203], ["Si", 0.1667, 0.3333, 0.2203], ["Si", 0.3333, 0.6667, 0.2203], ["Si", 0.3333, 0.1667, 0.2203], ["Si", 0.5, 0.5, 0.2203], ["Si", 0.6667, 0.8333, 0.2203], ["Si", 0.5, 1.0, 0.2203], ["Si", 0.6667, 0.3333, 0.2203], ["Si", 0.8333, 0.6667, 0.2203], ["Si", 0.8333, 0.1667, 0.2203], ["C", 0.1667, 0.6667, 0.2341], ["C", 0.3333, 0.0, 0.2341], ["C", 0.1667, 0.1667, 0.2341], ["C", 0.3333, 0.5, 0.2341], ["C", 0.5, 0.8333, 0.2341], ["C", 0.5, 0.3333, 0.2341], ["C", 0.6667, 0.6667, 0.2341], ["C", 0.8333, 0.0, 0.2341], ["C", 0.6667, 0.1667, 0.2341], ["C", 0.8333, 0.5, 0.2341], ["C", 0.0, 0.8333, 0.2341], ["C", 0.0, 0.3333, 0.2341], ["H", 0.1667, 0.6667, 0.2575], ["H", 0.3333, 0.0, 0.2575], ["H", 0.1667, 0.1667, 0.2575], ["H", 0.3333, 0.5, 0.2575], ["H", 0.5, 0.8333, 0.2575], ["H", 0.5, 0.3333, 0.2575], ["H", 0.6667, 0.6667, 0.2575], ["H", 0.8333, 0.0, 0.2575], ["H", 0.6667, 0.1667, 0.2575], ["H", 0.8333, 0.5, 0.2575], ["H", 0.0, 0.8333, 0.2575], ["H", 0.0, 0.3333, 0.2575], ["O", 0.9738, 0.6664, 0.9103], ["Hf", 0.1515, 0.8732, 0.7165], ["Hf", 0.3459, 0.2934, 0.823], ["O", 0.4659, 0.2634, 0.7929], ["Hf", 0.5649, 0.4469, 0.6701], ["O", 0.6585, 0.3686, 0.6396], ["O", 0.2182, 0.0536, 0.8067], ["O", 0.6691, 0.9607, 0.9115], ["O", 0.0799, 0.9816, 0.6899], ["O", 0.6749, 0.4313, 0.7134], ["O", 0.171, 0.3327, 0.6359], ["Hf", 0.6891, 0.0208, 0.6604], ["O", 0.9088, 0.1507, 0.7923], ["O", 0.3376, 0.6993, 0.8568], ["Sc", 0.8065, 0.9719, 0.8708], ["Hf", 0.147, 0.1824, 0.8836], ["Hf", 0.0173, 0.3076, 0.8224], ["O", 0.8291, 0.0009, 0.6881], ["O", 0.055, 0.6802, 0.7422], ["Sc", 0.7938, 0.5738, 0.8747], ["O", 0.1804, 0.2808, 0.7995], ["O", 0.9725, 0.1447, 0.9068], ["O", 0.8323, 0.17, 0.9657], ["O", 0.8529, 0.1651, 0.8551], ["O", 0.0584, 0.2103, 0.7405], ["Hf", 0.257, 0.4075, 0.7272], ["O", 0.3092, 0.5399, 0.6938], ["O", 0.3439, 0.6738, 0.963], ["O", 0.6803, 0.6845, 0.884], ["O", 0.7075, 0.0376, 0.7428], ["O", 0.49, 0.1726, 0.9099], ["Sc", 0.4746, 0.8983, 0.8304], ["O", 0.3371, 0.8759, 0.7465], ["Hf", 0.3415, 0.0252, 0.8829], ["O", 0.8595, 0.3242, 0.7451], ["O", 0.0119, 0.4983, 0.6347], ["O", 0.6639, 0.345, 0.9635], ["O", 0.6726, 0.6539, 0.6818], ["O", 0.5126, 0.8682, 0.6866], ["O", 0.6863, 0.4083, 0.8484], ["Hf", 0.4969, 0.649, 0.8635], ["O", 0.1577, 0.8382, 0.9649], ["Sc", 0.998, 0.652, 0.6571], ["Hf", 0.7209, 0.2502, 0.8616], ["Hf", 0.7475, 0.1729, 0.7773], ["O", 0.0642, 0.4965, 0.8028], ["O", 0.319, 0.3423, 0.9131], ["O", 0.0386, 0.7195, 0.7992], ["Hf", 0.5708, 0.3697, 0.7537], ["O", 0.4916, 0.5005, 0.6354], ["O", 0.834, 0.6674, 0.9621], ["O", 0.9755, 0.532, 0.8561], ["Hf", 0.664, 0.676, 0.9296], ["O", 0.995, 0.9955, 0.9644], ["O", 0.2331, 0.5402, 0.7532], ["O", 0.1867, 0.013, 0.7503], ["Hf", 0.8472, 0.0349, 0.9387], ["O", 0.088, 0.2747, 0.6881], ["O", 0.5055, 0.993, 0.6353], ["O", 0.3224, 0.8481, 0.9073], ["O", 0.0037, 0.0053, 0.637], ["Hf", 0.8761, 0.5284, 0.8135], ["O", 0.1697, 0.8261, 0.6351], ["Hf", 0.4742, 0.8552, 0.9329], ["Hf", 0.3403, 0.8345, 0.6622], ["O", 0.8089, 0.3044, 0.8167], ["O", 0.1585, 0.5257, 0.9081], ["O", 0.3168, 0.6596, 0.6363], ["O", 0.833, 0.1749, 0.6348], ["O", 0.3406, 0.9748, 0.6936], ["O", 0.8018, 0.3509, 0.9005], ["O", 0.3184, 0.1816, 0.8608], ["Hf", 0.8493, 0.8323, 0.6705], ["O", 0.3427, 0.1788, 0.9656], ["O", 0.4248, 0.4236, 0.7481], ["O", 0.1665, 0.6839, 0.6827], ["O", 0.3148, 0.8361, 0.8017], ["O", 0.5595, 0.0527, 0.7983], ["O", 0.7666, 0.4856, 0.7727], ["Hf", 0.8947, 0.2013, 0.7126], ["O", 0.9617, 0.4195, 0.6943], ["O", 0.9879, 0.4932, 0.9647], ["O", 0.4611, 0.497, 0.8363], ["O", 0.1753, 0.0218, 0.909], ["Hf", 0.0341, 0.8721, 0.8261], ["O", 0.5237, 0.0621, 0.8592], ["Hf", 0.1837, 0.1672, 0.6653], ["O", 0.3659, 0.3101, 0.6879], ["Hf", 0.2763, 0.4884, 0.9342], ["O", 0.1783, 0.8541, 0.8592], ["O", 0.9388, 0.7085, 0.6953], ["O", 0.8542, 0.6855, 0.8382], ["Hf", 0.0402, 0.8586, 0.934], ["O", 0.3182, 0.1597, 0.6356], ["Hf", 0.5237, 0.9999, 0.7201], ["Hf", 0.1823, 0.6694, 0.7744], ["O", 0.8547, 0.8556, 0.9202], ["O", 0.6925, 0.1514, 0.6934], ["O", 0.9999, 0.0001, 0.8588], ["Hf", 0.4727, 0.3064, 0.935], ["O", 0.165, 0.3463, 0.9652], ["O", 0.498, 0.9886, 0.9647], ["O", 0.8562, 0.6969, 0.6359], ["O", 0.5281, 0.1615, 0.7476], ["Hf", 0.884, 0.5059, 0.7237], ["Hf", 0.1497, 0.4716, 0.6668], ["Hf", 0.1542, 0.6628, 0.8779], ["O", 0.4694, 0.6615, 0.9144], ["Hf", 0.8434, 0.4727, 0.9351], ["O", 0.6951, 0.853, 0.6371], ["Hf", 0.3652, 0.0308, 0.7796], ["Hf", 0.0741, 0.0951, 0.775], ["O", 0.6223, 0.844, 0.8455], ["O", 0.9371, 0.9205, 0.7949], ["O", 0.664, 0.833, 0.9628], ["O", 0.4987, 0.5067, 0.9619], ["O", 0.1633, 0.3248, 0.8541], ["O", 0.6659, 0.4932, 0.9183]]}, "structure_after_r2scan": {"lattice_angstrom": [[9.228, 5.328, 0.0], [-9.228, 5.328, 0.0], [0.0, 0.0, 45.708]], "sites_fractional": [["Si", 0.0019, 0.498, 0.5983], ["Si", 0.1674, 0.8331, 0.5986], ["Si", 0.001, 0.0022, 0.6002], ["Si", 0.1682, 0.3322, 0.5993], ["Si", 0.3312, 0.6634, 0.5997], ["Si", 0.3322, 0.1662, 0.5999], ["Si", 0.4975, 0.499, 0.6002], ["Si", 0.672, 0.8348, 0.6004], ["Si", 0.5021, 0.001, 0.5986], ["Si", 0.6642, 0.3404, 0.6033], ["Si", 0.8371, 0.6721, 0.5994], ["Si", 0.8346, 0.1695, 0.5991], ["C", 0.1671, 0.6665, 0.5851], ["C", 0.3347, 0.0002, 0.5861], ["C", 0.1667, 0.1664, 0.5857], ["C", 0.3329, 0.4999, 0.5858], ["C", 0.5017, 0.8319, 0.5868], ["C", 0.4991, 0.3334, 0.5864], ["C", 0.6675, 0.6668, 0.5867], ["C", 0.8346, 0.0017, 0.5858], ["C", 0.6669, 0.1721, 0.5871], ["C", 0.8342, 0.5017, 0.5873], ["C", 0.0024, 0.8366, 0.5857], ["C", 0.0018, 0.3329, 0.5854], ["Si", 0.1668, 0.6665, 0.5442], ["Si", 0.3335, 0.0001, 0.5446], ["Si", 0.1664, 0.1665, 0.5446], ["Si", 0.3331, 0.4998, 0.5446], ["Si", 0.5004, 0.8325, 0.5449], ["Si", 0.5, 0.3331, 0.5451], ["Si", 0.6668, 0.6667, 0.5449], ["Si", 0.8337, 0.0001, 0.5447], ["Si", 0.6664, 0.1683, 0.5451], ["Si", 0.8328, 0.4998, 0.5451], ["Si", 0.0004, 0.8341, 0.5445], ["Si", 0.0004, 0.3329, 0.5443], ["C", 0.1667, 0.5, 0.5308], ["C", 0.3333, 0.8333, 0.5308], ["C", 0.1667, 1.0, 0.5308], ["C", 0.3333, 0.3333, 0.5308], ["C", 0.5, 0.6667, 0.5308], ["C", 0.5, 0.1667, 0.5308], ["C", 0.6667, 0.5, 0.5308], ["C", 0.8333, 0.8333, 0.5308], ["C", 0.6667, 1.0, 0.5308], ["C", 0.8333, 0.3333, 0.5308], ["C", 0.0, 0.6667, 0.5308], ["C", 0.0, 0.1667, 0.5308], ["Si", 0.1667, 0.5, 0.4894], ["Si", 0.3333, 0.8333, 0.4894], ["Si", 0.1667, 1.0, 0.4894], ["Si", 0.3333, 0.3333, 0.4894], ["Si", 0.5, 0.6667, 0.4894], ["Si", 0.5, 0.1667, 0.4894], ["Si", 0.6667, 0.5, 0.4894], ["Si", 0.8333, 0.8333, 0.4894], ["Si", 0.6667, 1.0, 0.4894], ["Si", 0.8333, 0.3333, 0.4894], ["Si", 0.0, 0.6667, 0.4894], ["Si", 0.0, 0.1667, 0.4894], ["C", 0.1667, 0.6667, 0.4756], ["C", 0.3333, 0.0, 0.4756], ["C", 0.1667, 0.1667, 0.4756], ["C", 0.3333, 0.5, 0.4756], ["C", 0.5, 0.8333, 0.4756], ["C", 0.5, 0.3333, 0.4756], ["C", 0.6667, 0.6667, 0.4756], ["C", 0.8333, 0.0, 0.4756], ["C", 0.6667, 0.1667, 0.4756], ["C", 0.8333, 0.5, 0.4756], ["C", 0.0, 0.8333, 0.4756], ["C", 0.0, 0.3333, 0.4756], ["Si", 0.1667, 0.6667, 0.4343], ["Si", 0.3333, 0.0, 0.4343], ["Si", 0.1667, 0.1667, 0.4343], ["Si", 0.3333, 0.5, 0.4343], ["Si", 0.5, 0.8333, 0.4343], ["Si", 0.5, 0.3333, 0.4343], ["Si", 0.6667, 0.6667, 0.4343], ["Si", 0.8333, 0.0, 0.4343], ["Si", 0.6667, 0.1667, 0.4343], ["Si", 0.8333, 0.5, 0.4343], ["Si", 0.0, 0.8333, 0.4343], ["Si", 0.0, 0.3333, 0.4343], ["C", 1.0, 0.5, 0.4206], ["C", 0.1667, 0.8333, 0.4206], ["C", 0.0, 0.0, 0.4206], ["C", 0.1667, 0.3333, 0.4206], ["C", 0.3333, 0.6667, 0.4206], ["C", 0.3333, 0.1667, 0.4206], ["C", 0.5, 0.5, 0.4206], ["C", 0.6667, 0.8333, 0.4206], ["C", 0.5, 1.0, 0.4206], ["C", 0.6667, 0.3333, 0.4206], ["C", 0.8333, 0.6667, 0.4206], ["C", 0.8333, 0.1667, 0.4206], ["Si", 1.0, 0.5, 0.3792], ["Si", 0.1667, 0.8333, 0.3792], ["Si", 0.0, 0.0, 0.3792], ["Si", 0.1667, 0.3333, 0.3792], ["Si", 0.3333, 0.6667, 0.3792], ["Si", 0.3333, 0.1667, 0.3792], ["Si", 0.5, 0.5, 0.3792], ["Si", 0.6667, 0.8333, 0.3792], ["Si", 0.5, 1.0, 0.3792], ["Si", 0.6667, 0.3333, 0.3792], ["Si", 0.8333, 0.6667, 0.3792], ["Si", 0.8333, 0.1667, 0.3792], ["C", 0.1667, 0.6667, 0.3654], ["C", 0.3333, 0.0, 0.3654], ["C", 0.1667, 0.1667, 0.3654], ["C", 0.3333, 0.5, 0.3654], ["C", 0.5, 0.8333, 0.3654], ["C", 0.5, 0.3333, 0.3654], ["C", 0.6667, 0.6667, 0.3654], ["C", 0.8333, 0.0, 0.3654], ["C", 0.6667, 0.1667, 0.3654], ["C", 0.8333, 0.5, 0.3654], ["C", 0.0, 0.8333, 0.3654], ["C", 0.0, 0.3333, 0.3654], ["H", 0.1667, 0.6667, 0.342], ["H", 0.3333, 0.0, 0.342], ["H", 0.1667, 0.1667, 0.342], ["H", 0.3333, 0.5, 0.342], ["H", 0.5, 0.8333, 0.342], ["H", 0.5, 0.3333, 0.342], ["H", 0.6667, 0.6667, 0.342], ["H", 0.8333, 0.0, 0.342], ["H", 0.6667, 0.1667, 0.342], ["H", 0.8333, 0.5, 0.342], ["H", 0.0, 0.8333, 0.342], ["H", 0.0, 0.3333, 0.342], ["Si", 0.9989, 0.4977, 0.0001], ["Si", 0.1657, 0.8324, 0.0001], ["Si", 0.9998, 0.9981, 0.0005], ["Si", 0.1638, 0.3318, 0.0004], ["Si", 0.3332, 0.666, 0.9996], ["Si", 0.3324, 0.1653, 0.0005], ["Si", 0.4978, 0.4986, 0.9989], ["Si", 0.6646, 0.8313, 0.9997], ["Si", 0.4985, 0.998, 0.9999], ["Si", 0.6647, 0.3324, 1.0], ["Si", 0.8331, 0.6649, 0.9989], ["Si", 0.8322, 0.1681, 0.0007], ["C", 0.1667, 0.6656, 0.0131], ["C", 0.3327, 0.9986, 0.0137], ["C", 0.1652, 0.1652, 0.0136], ["C", 0.333, 0.4995, 0.0132], ["C", 0.4995, 0.8317, 0.0135], ["C", 0.4993, 0.334, 0.0135], ["C", 0.6659, 0.6651, 0.0124], ["C", 0.8317, 0.9985, 0.0133], ["C", 0.6644, 0.1661, 0.0135], ["C", 0.8321, 0.4993, 0.0134], ["C", 0.998, 0.831, 0.0137], ["C", 0.9989, 0.3326, 0.0144], ["Si", 0.1668, 0.6663, 0.0548], ["Si", 0.3332, 0.9996, 0.055], ["Si", 0.1662, 0.1662, 0.055], ["Si", 0.3335, 0.5, 0.0548], ["Si", 0.4998, 0.8328, 0.055], ["Si", 0.5, 0.3338, 0.0549], ["Si", 0.6665, 0.6661, 0.0546], ["Si", 0.8328, 0.9994, 0.0549], ["Si", 0.666, 0.1666, 0.0549], ["Si", 0.833, 0.5, 0.0549], ["Si", 0.9993, 0.8326, 0.055], ["Si", 0.9997, 0.3332, 0.0553], ["C", 0.1667, 0.5, 0.0687], ["C", 0.3333, 0.8333, 0.0687], ["C", 0.1667, 1.0, 0.0687], ["C", 0.3333, 0.3333, 0.0687], ["C", 0.5, 0.6667, 0.0687], ["C", 0.5, 0.1667, 0.0687], ["C", 0.6667, 0.5, 0.0687], ["C", 0.8333, 0.8333, 0.0687], ["C", 0.6667, 1.0, 0.0687], ["C", 0.8333, 0.3333, 0.0687], ["C", 0.0, 0.6667, 0.0687], ["C", 0.0, 0.1667, 0.0687], ["Si", 0.1667, 0.5, 0.1102], ["Si", 0.3333, 0.8333, 0.1102], ["Si", 0.1667, 1.0, 0.1102], ["Si", 0.3333, 0.3333, 0.1102], ["Si", 0.5, 0.6667, 0.1102], ["Si", 0.5, 0.1667, 0.1102], ["Si", 0.6667, 0.5, 0.1102], ["Si", 0.8333, 0.8333, 0.1102], ["Si", 0.6667, 1.0, 0.1102], ["Si", 0.8333, 0.3333, 0.1102], ["Si", 0.0, 0.6667, 0.1102], ["Si", 0.0, 0.1667, 0.1102], ["C", 0.1667, 0.6667, 0.124], ["C", 0.3333, 0.0, 0.124], ["C", 0.1667, 0.1667, 0.124], ["C", 0.3333, 0.5, 0.124], ["C", 0.5, 0.8333, 0.124], ["C", 0.5, 0.3333, 0.124], ["C", 0.6667, 0.6667, 0.124], ["C", 0.8333, 0.0, 0.124], ["C", 0.6667, 0.1667, 0.124], ["C", 0.8333, 0.5, 0.124], ["C", 0.0, 0.8333, 0.124], ["C", 0.0, 0.3333, 0.124], ["Si", 0.1667, 0.6667, 0.1653], ["Si", 0.3333, 0.0, 0.1653], ["Si", 0.1667, 0.1667, 0.1653], ["Si", 0.3333, 0.5, 0.1653], ["Si", 0.5, 0.8333, 0.1653], ["Si", 0.5, 0.3333, 0.1653], ["Si", 0.6667, 0.6667, 0.1653], ["Si", 0.8333, 0.0, 0.1653], ["Si", 0.6667, 0.1667, 0.1653], ["Si", 0.8333, 0.5, 0.1653], ["Si", 0.0, 0.8333, 0.1653], ["Si", 0.0, 0.3333, 0.1653], ["C", 1.0, 0.5, 0.1789], ["C", 0.1667, 0.8333, 0.1789], ["C", 0.0, 0.0, 0.1789], ["C", 0.1667, 0.3333, 0.1789], ["C", 0.3333, 0.6667, 0.1789], ["C", 0.3333, 0.1667, 0.1789], ["C", 0.5, 0.5, 0.1789], ["C", 0.6667, 0.8333, 0.1789], ["C", 0.5, 1.0, 0.1789], ["C", 0.6667, 0.3333, 0.1789], ["C", 0.8333, 0.6667, 0.1789], ["C", 0.8333, 0.1667, 0.1789], ["Si", 1.0, 0.5, 0.2203], ["Si", 0.1667, 0.8333, 0.2203], ["Si", 0.0, 0.0, 0.2203], ["Si", 0.1667, 0.3333, 0.2203], ["Si", 0.3333, 0.6667, 0.2203], ["Si", 0.3333, 0.1667, 0.2203], ["Si", 0.5, 0.5, 0.2203], ["Si", 0.6667, 0.8333, 0.2203], ["Si", 0.5, 1.0, 0.2203], ["Si", 0.6667, 0.3333, 0.2203], ["Si", 0.8333, 0.6667, 0.2203], ["Si", 0.8333, 0.1667, 0.2203], ["C", 0.1667, 0.6667, 0.2341], ["C", 0.3333, 0.0, 0.2341], ["C", 0.1667, 0.1667, 0.2341], ["C", 0.3333, 0.5, 0.2341], ["C", 0.5, 0.8333, 0.2341], ["C", 0.5, 0.3333, 0.2341], ["C", 0.6667, 0.6667, 0.2341], ["C", 0.8333, 0.0, 0.2341], ["C", 0.6667, 0.1667, 0.2341], ["C", 0.8333, 0.5, 0.2341], ["C", 0.0, 0.8333, 0.2341], ["C", 0.0, 0.3333, 0.2341], ["H", 0.1667, 0.6667, 0.2575], ["H", 0.3333, 0.0, 0.2575], ["H", 0.1667, 0.1667, 0.2575], ["H", 0.3333, 0.5, 0.2575], ["H", 0.5, 0.8333, 0.2575], ["H", 0.5, 0.3333, 0.2575], ["H", 0.6667, 0.6667, 0.2575], ["H", 0.8333, 0.0, 0.2575], ["H", 0.6667, 0.1667, 0.2575], ["H", 0.8333, 0.5, 0.2575], ["H", 0.0, 0.8333, 0.2575], ["H", 0.0, 0.3333, 0.2575], ["O", 0.9713, 0.6569, 0.9101], ["Hf", 0.149, 0.86, 0.716], ["Hf", 0.3418, 0.2813, 0.8233], ["O", 0.4597, 0.2519, 0.7924], ["Hf", 0.5608, 0.4388, 0.6698], ["O", 0.6577, 0.3651, 0.639], ["O", 0.2154, 0.04, 0.8065], ["O", 0.6685, 0.9537, 0.9113], ["O", 0.0775, 0.9683, 0.6889], ["O", 0.67, 0.4198, 0.7131], ["O", 0.1684, 0.3276, 0.6355], ["Hf", 0.6869, 0.0152, 0.66], ["O", 0.9068, 0.1382, 0.7916], ["O", 0.3337, 0.683, 0.8561], ["Sc", 0.8052, 0.957, 0.8717], ["Hf", 0.1468, 0.1704, 0.8839], ["Hf", 0.014, 0.2929, 0.8221], ["O", 0.8284, 0.9948, 0.6874], ["O", 0.0535, 0.6668, 0.7418], ["Sc", 0.7921, 0.5592, 0.875], ["O", 0.1787, 0.2689, 0.7989], ["O", 0.9711, 0.1338, 0.9064], ["O", 0.8322, 0.1672, 0.9651], ["O", 0.8493, 0.1495, 0.8548], ["O", 0.0567, 0.1965, 0.7398], ["Hf", 0.2546, 0.3957, 0.7263], ["O", 0.3055, 0.5308, 0.6933], ["O", 0.3439, 0.6677, 0.9629], ["O", 0.6796, 0.6719, 0.884], ["O", 0.7059, 0.0267, 0.7425], ["O", 0.4897, 0.1659, 0.9095], ["Sc", 0.472, 0.8844, 0.8304], ["O", 0.3349, 0.8641, 0.7461], ["Hf", 0.3406, 0.0135, 0.8833], ["O", 0.8572, 0.3129, 0.745], ["O", 0.0107, 0.4944, 0.6344], ["O", 0.6627, 0.3388, 0.9635], ["O", 0.6714, 0.6461, 0.6812], ["O", 0.511, 0.8609, 0.6858], ["O", 0.6868, 0.3946, 0.848], ["Hf", 0.4952, 0.6368, 0.8639], ["O", 0.1566, 0.8325, 0.9647], ["Sc", 0.9953, 0.6452, 0.6572], ["Hf", 0.7188, 0.2356, 0.8618], ["Hf", 0.7453, 0.1612, 0.7771], ["O", 0.058, 0.4793, 0.8016], ["O", 0.3198, 0.3347, 0.9127], ["O", 0.0359, 0.706, 0.799], ["Hf", 0.5671, 0.3579, 0.7535], ["O", 0.4891, 0.4948, 0.6354], ["O", 0.833, 0.6629, 0.9619], ["O", 0.9785, 0.5199, 0.8555], ["Hf", 0.664, 0.6679, 0.9299], ["O", 0.9923, 0.9887, 0.9642], ["O", 0.2292, 0.5273, 0.7524], ["O", 0.1837, 1.0, 0.7499], ["Hf", 0.8462, 0.0293, 0.9389], ["O", 0.0841, 0.2663, 0.6875], ["O", 0.5038, 0.9884, 0.635], ["O", 0.3246, 0.8371, 0.907], ["O", 0.0027, 0.0028, 0.6364], ["Hf", 0.8744, 0.515, 0.8135], ["O", 0.1681, 0.8209, 0.6349], ["Hf", 0.4754, 0.8478, 0.9335], ["Hf", 0.3389, 0.8291, 0.6617], ["O", 0.8055, 0.2895, 0.8167], ["O", 0.159, 0.5142, 0.9079], ["O", 0.3153, 0.6558, 0.6359], ["O", 0.8298, 0.1698, 0.6346], ["O", 0.3396, 0.9673, 0.6937], ["O", 0.8013, 0.3449, 0.9], ["O", 0.3159, 0.1669, 0.8605], ["Hf", 0.8468, 0.8251, 0.6703], ["O", 0.3405, 0.1723, 0.9652], ["O", 0.4227, 0.4125, 0.7469], ["O", 0.1646, 0.6784, 0.6824], ["O", 0.3133, 0.8221, 0.8012], ["O", 0.5565, 0.0392, 0.7978], ["O", 0.7639, 0.4719, 0.7724], ["Hf", 0.8926, 0.1919, 0.7124], ["O", 0.9574, 0.4108, 0.694], ["O", 0.9896, 0.4908, 0.9646], ["O", 0.459, 0.4852, 0.8365], ["O", 0.1723, 0.0082, 0.9087], ["Hf", 0.0323, 0.859, 0.8261], ["O", 0.5207, 0.0498, 0.8586], ["Hf", 0.1788, 0.158, 0.6648], ["O", 0.3603, 0.302, 0.6876], ["Hf", 0.2777, 0.4806, 0.9345], ["O", 0.1811, 0.8429, 0.8586], ["O", 0.9345, 0.6963, 0.6954], ["O", 0.8539, 0.672, 0.8385], ["Hf", 0.0352, 0.8485, 0.9343], ["O", 0.3174, 0.1572, 0.6353], ["Hf", 0.5217, 0.9889, 0.7199], ["Hf", 0.1792, 0.6561, 0.7741], ["O", 0.8522, 0.8491, 0.9195], ["O", 0.6897, 0.1425, 0.6934], ["O", 0.998, 0.9868, 0.8589], ["Hf", 0.4729, 0.2985, 0.935], ["O", 0.1635, 0.3391, 0.965], ["O", 0.4976, 0.9849, 0.9643], ["O", 0.8567, 0.6935, 0.6356], ["O", 0.525, 0.1502, 0.7473], ["Hf", 0.8789, 0.4948, 0.7238], ["Hf", 0.1458, 0.4636, 0.6665], ["Hf", 0.1545, 0.6519, 0.8779], ["O", 0.4699, 0.6537, 0.9143], ["Hf", 0.8427, 0.4634, 0.9353], ["O", 0.694, 0.8489, 0.6366], ["Hf", 0.3625, 0.0182, 0.7794], ["Hf", 0.0724, 0.0825, 0.7748], ["O", 0.6194, 0.8301, 0.8459], ["O", 0.936, 0.9075, 0.7947], ["O", 0.6627, 0.8283, 0.9625], ["O", 0.4973, 0.5008, 0.9617], ["O", 0.1616, 0.3068, 0.8532], ["O", 0.6655, 0.4846, 0.9185]]}, "definitions": "The barrier for holes is the channel's valence edge less the insulator's, and that for electrons is the insulator's conduction edge less the channel's. By our own rule, the glass's valence edge passes over one filled level for every 20 anions, which in oxides usually puts it 0.2 to 0.7 eV under the highest, and with nitrogen can put it further. Its conduction edge passes over up to as many empty levels that are spread over fewer than ten atoms.", "run_times": ["r²SCAN and HSE06 on the channel's crystal (8 atoms): 8 s on 16 vCPUs (Intel Xeon).", "melt, quench and vibrations of the glass with PET-MAD, 6 runs (106 atoms): 2,211 to 2,326 s each on 4 vCPUs (AMD EPYC).", "r²SCAN relaxation of the glass in the DFT code, 6 runs (106 atoms): 157 to 809 s each on 16 vCPUs (AMD EPYC, Intel Xeon).", "levels of the glass in the DFT code, once with HSE06 and twice with dielectric-dependent PBE0, 6 runs (106 atoms): 526 to 819 s each on 16 vCPUs (AMD EPYC, Intel Xeon).", "melt and quench of the insulator on the channel with PET-MAD, 10 runs (286 atoms): 603 to 2,320 s each on 16 vCPUs (AMD EPYC, Intel Xeon).", "r²SCAN relaxation of the stack in the DFT code, 10 runs (382 atoms): 383 to 850 s each on 16 vCPUs (AMD EPYC, Intel Xeon)."]}